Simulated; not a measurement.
{"formula": "RbCeTiSe4", "space_group": "P2_1/m", "property": "Bader charges", "method": {"name": "r²SCAN+rVV10, with Bader's analysis of the density", "program": "our DFT code", "known_error": "In our tests on over 100 crystals, our DFT code's and VASP's mean charges of an element differed by 0.01 e in the median, and by about 0.3 e at most, in perchlorates, where our DFT code's match a calculation with all the electrons."}, "notes": ["A Bader charge is not an oxidation state: in a salt it's usually smaller, and in an alloy it also counts how the atoms share the space.", "Our own script averages the atoms' charges, and gives any maximum of the density on a bond between two like atoms of a non-metal or metalloid to those atoms.", "The remaining notes are on the crystal's structure and ground state.", "r²SCAN leaves the 4f electron of trivalent Ce at the Fermi level, which can make an insulator a metal. A partly filled 4f shell has several states in r²SCAN, and a calculation can end in one that is up to 0.1 eV per atom above the lowest.", "r²SCAN+rVV10 can choose the wrong magnetic order, or give one to a crystal that really has none."], "caution": "The crystal's structure or ground state is in some doubt; see the notes after the results.", "values": {"mean_charges_e": {"Rb": 0.83, "Ce": 1.83, "Ti": 1.65, "Se": -1.08}, "mean_basin_volumes_Å3": {"Rb": 29.0, "Ce": 21.6, "Ti": 10.7, "Se": 38.1}}, "structure": {"cell": {"a": 6.994, "b": 6.946, "c": 9.3, "beta": 108.59}, "sites": [["Rb", "2e", 0.2342, 0.25, 0.4377], ["Ce", "2e", 0.2723, 0.25, 0.9499], ["Ti", "2e", 0.7176, 0.25, 0.82], ["Se", "2e", 0.9221, 0.25, 0.0756], ["Se", "2e", 0.9203, 0.25, 0.66], ["Se", "4f", 0.4847, 0.5096, 0.7821]], "relaxed_in": "r²SCAN+rVV10", "starting_structure": "a calculated one from the Alexandria database"}, "ground_state": {"method": "r²SCAN+rVV10", "program": "our DFT code", "energy_above_hull_meV_per_atom": 27, "magnetic_order": "ferromagnetic", "kind_of_order_is_decided_in_this_method": false}, "notes_on_the_results": {"notes": ["The remaining notes are on the crystal's structure and ground state.", "The magnetic order is undecided, since the lowest states are too close to rank with confidence.", "Beside the open 4f shell of trivalent Ce, the gap in r²SCAN+rVV10 usually opens at the 4f levels, and one of this size was typically a third of HSE06's in our tests."]}, "run_times": {"this_property": ["Our DFT code, r²SCAN+rVV10 single point with Bader charges (14 atoms, 96 k-points, spin-polarised): 56 s on 16 vCPUs (AMD EPYC)."]}}